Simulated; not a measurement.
{"title": "On fluorinated bixbyite In₂O₃(111), with 3.4 F per nm², Si(CH₃)₄ hands one CH₃ to one In atom, and leaves with one of the surface's halogen atoms", "sort": "barrier of a ligand exchange", "process": "A model of a step in thermal atomic layer etching. Materials and reagents are varied systematically, so this pair needn't be a known or workable etch.", "equation": "F* + Si(CH₃)₄ → CH₃* + SiF(CH₃)₃", "notation": "A star marks what is bound to the surface. Each gas is the one written molecule, though some would condense or form dimers, as those of Al and Ga do strongly.", "surface": "fluorinated bixbyite In₂O₃(111), with 3.4 F per nm². The reacting atom is one of the top In atoms, chosen for its bonds to F. It starts with 3 O and 3 F as neighbours, of which no F is terminal. Only paths that hand the ligand to that atom were searched.", "series": [{"series": "On fluorides and fluorinated surfaces, Si(CH₃)₄ hands one CH₃ to a metal atom, and leaves with one of the surface's halogen atoms", "what_changes": "the surface", "here": "fluorinated bixbyite In₂O₃(111), with 3.4 F per nm²"}, {"series": "On fluorinated bixbyite In₂O₃(111), with 3.4 F per nm², a reagent hands one CH₃ to one In atom, and leaves with one of the surface's halogen atoms", "what_changes": "the reagent", "here": "Si(CH₃)₄"}, {"series": "On fluorinated bixbyite In₂O₃(111), with 3.4 F per nm², Si(CH₃)₃L hands one L to one In atom, and leaves with one of the surface's halogen atoms", "what_changes": "the ligand L", "here": "CH₃"}, {"series": "On fluorinated bixbyite In₂O₃(111), with 3.4 F per nm², SiL₄ hands one L to one In atom, and leaves with one of the surface's halogen atoms", "what_changes": "the ligand L", "here": "CH₃"}], "method": {"slab": "The slab was cut from the bulk crystal, with 3 trilayers, of which the lowest is held. Some of the top layer's O were each exchanged for two F, at places that were sought with the learned potential PET-MAD and ranked in r²SCAN+rVV10. Its back has the same ending, which is held too. For this record DFT relaxed all but the 43 held atoms of the slab's 126 (In₄₈O₆₆F₁₂), in a periodic cell of 14.32 by 14.32 Å at 120° (1.78 nm²) that is 27.5 Å high.", "dft": "Plane-wave PAW DFT, with a cutoff of 570 eV (around which the plane waves fade out), a 2×2 mesh of k-points shifted from Γ by 0.5 and 0.5 of a step, Gaussian smearing of 0.02 eV and a dipole correction. Each gas is one molecule in a box, at the same cutoff. Structures were converged on r²SCAN+rVV10's own forces, to 0.03 eV/Å unless a doubt says otherwise, by our optimiser, in which a learned potential only chooses the next point. Each energy is then a single point with a search for lower electronic states, magnetic ones included. The values in HSE06-D3(BJ), rev-vdW-DF2, RPBE and ωB97M-V are such single points on r²SCAN+rVV10's structures, and not those methods' own minima or saddles. RPBE has no dispersion term, so can put a state that dispersion binds, as it does a large adsorbed molecule, far too high.", "search": "Paths were searched with the potential PET-MAD (PET-MAD-S 1.6, learned from r²SCAN without spin), with D3(BJ) added. From 48 choices of reacting atoms it relaxed 205 poses with the bonds half made, tried to climb from 32 of them to saddles, and drove the bonds from 20 other starts, and found 48 paths, repeats included. The choices were of these sorts: Si goes to a bridging F of the same In atom; Si goes to a bridging F that isn't bonded to that In atom. 3 of the lowest paths were then tried in DFT. The record gives one that runs downhill from the gas if there is one, and otherwise the lowest, preferring those without side reactions. Each saddle has a negative curvature in DFT, and was followed down on both sides. A lower path, or another reaction altogether, may exist. Any barrier between the gas and the path's start wasn't searched for in DFT. Where a path's products lie above its saddle, it was ranked mostly by their energy in the potential. The potential also searched for deeper bound states, from about 30 starts in which the ligand had already passed. By the potential, none was deep enough for its rise to the products to exceed the path's largest. DFT relaxed the adsorbed complex from a given start, which came from a separate calculation of this gas's adsorption anywhere on this face.", "zero_point_terms": "They are harmonic, from the vibrations of 9 atoms at and around the reacting bonds, with all the others held. None is given for a value whose free molecule isn't wholly among those atoms.", "warnings": "The optimiser's points go through the program's interface for dynamics, which can warn of a trajectory's energy whenever the search jumps to an unrelated structure. A real change of electronic state at a given structure shows against its single point, and is then listed as a doubt."}, "known_errors": ["This sort missed our check against the temperatures at which chlorosilanes begin to exchange Cl for F on fluoride powders, which tests only an order. Over 14 cases, the path's highest point over the free reagent in r²SCAN+rVV10 put 16 of 22 like pairs (73%) in the measured order, where the mark was 75% and chance gives 50%. No other reagent or sort of surface was tested. Si(CH₃)₄, which doesn't react, lay above SiCl₄ on 5 of the 5 fluorides that have both values, where the mark was 5 of 6. No single step's measured barrier was found.", "A search with twice the effort and another seed led DFT to a highest saddle or a product over 0.1 eV lower in 8 of 28 repeated cases (by up to 1.19 eV), and to another sort of outcome in 3. On bare oxides alone, it found a lower one in 4 of 7. A finer k-mesh changed 14 cases' energies by 0.003 eV on average (0.4% of their mean size), and by at most 0.01.", "Molecules and crystals passed our check of the changes between like cases, against measured or tabulated enthalpies, which include the vibrations that these energies lack. r²SCAN+rVV10's mean errors, with their shares of the enthalpies' mean size, were 0.17 eV (5%) for 19 sublimations of halides, 0.10 eV (9%) for 13 gaseous dimers and adducts, 0.31 eV (33%) for 9 gas reactions that each exchange two to four F for Cl (half of it from InF₃ alone) and 0.33 eV (35%) for 4 reactions that form gaseous acetylacetonates. In the first two groups its values mostly lie above the enthalpies. On r²SCAN+rVV10's structures the four shares were 4, 8, 50 and 52% in HSE06-D3(BJ); 11, 10, 39 and 46% in rev-vdW-DF2; 43, 42, 41 and 53% in RPBE; 4, 5, 35 and 24% in ωB97M-V.", "Energies are electronic ones, extrapolated to no smearing, with no zero-point, thermal or entropy terms and no spin–orbit coupling. They hold for this slab and coverage, and the slab's size wasn't varied for this case."], "doubts": ["Some of these results are doubtful; see the notes after them."], "reacting_bonds": {"site_and_mechanism": "Si goes to a bridging F of the same In atom", "bonds_to_form": ["C128–In102", "Si127–F122"], "bonds_to_break": ["Si127–C128"], "bonds_free_to_break_or_stay": ["F122–In101", "F122–In102", "F122–In111"]}, "outcome": "One saddle was found on the path.", "values": [{"quantity": "barrier", "definition": "The energy of the saddle less that of the adsorbed complex. The path itself starts 0.36 eV above the latter, and no barrier between those two was calculated.", "eV": {"r²SCAN+rVV10": 1.95, "HSE06-D3(BJ)": 1.96, "rev-vdW-DF2": 1.79, "RPBE": 2.08, "ωB97M-V": 1.89}, "agreement": "The slab's 4 methods with dispersion span 0.17 eV, or 9% of r²SCAN+rVV10's value.", "zero_point_term_to_add_eV": {"r²SCAN+rVV10": 0.0}}, {"quantity": "saddle's energy from the gas", "definition": "The energy of the saddle less that of the reactants apart. It's negative where the saddle lies below the gas's level.", "eV": {"r²SCAN+rVV10": 1.25, "HSE06-D3(BJ)": 1.18, "rev-vdW-DF2": 1.28, "RPBE": 2.4, "ωB97M-V": 1.19}, "agreement": "The slab's 4 methods with dispersion agree on the sign, and span 0.10 eV, or 8% of r²SCAN+rVV10's value. RPBE, without dispersion, has the same sign as r²SCAN+rVV10."}, {"quantity": "reverse barrier", "definition": "The energy of the saddle less that of the path's end.", "eV": {"r²SCAN+rVV10": 1.55, "HSE06-D3(BJ)": 1.58, "rev-vdW-DF2": 1.49, "RPBE": 1.54, "ωB97M-V": 1.56}, "agreement": "The slab's 4 methods with dispersion span 0.09 eV, or 6% of r²SCAN+rVV10's value.", "zero_point_term_to_add_eV": {"r²SCAN+rVV10": -0.01}}, {"quantity": "largest rise", "definition": "Each method's own largest rise from one state to a later one, between the reactants and the products, among the states that it calculated. In r²SCAN+rVV10 it's from the adsorbed complex to the saddle.", "eV": {"r²SCAN+rVV10": 1.95, "HSE06-D3(BJ)": 1.96, "rev-vdW-DF2": 1.79, "RPBE": 2.4, "ωB97M-V": 1.89}, "agreement": "The slab's 4 methods with dispersion span 0.17 eV, or 9% of r²SCAN+rVV10's value.", "zero_point_term_to_add_eV": {"r²SCAN+rVV10": 0.0}}, {"quantity": "adsorption energy", "definition": "The energy of the adsorbed complex less that of the reactants apart. It's negative where the gas binds, before it reacts.", "eV": {"r²SCAN+rVV10": -0.7, "HSE06-D3(BJ)": -0.78, "rev-vdW-DF2": -0.51, "RPBE": 0.32, "ωB97M-V": -0.71}, "agreement": "The slab's 4 methods with dispersion agree on the sign, and span 0.27 eV, or 39% of r²SCAN+rVV10's value. RPBE, without dispersion, has the opposite sign to r²SCAN+rVV10."}, {"quantity": "reaction energy", "definition": "The energy of the products apart less that of the reactants apart. It's negative where the step releases energy. The surface after was relaxed from this path's end, and may not be in its lowest form.", "eV": {"r²SCAN+rVV10": 0.39, "HSE06-D3(BJ)": 0.29, "rev-vdW-DF2": 0.3, "RPBE": 0.45, "ωB97M-V": 0.34}, "agreement": "The slab's 4 methods with dispersion agree on the sign, and span 0.10 eV, or 26% of r²SCAN+rVV10's value. RPBE, without dispersion, has the same sign as r²SCAN+rVV10."}, {"quantity": "reaction energy before anything leaves", "definition": "The energy of the path's end less that of the reactants apart.", "eV": {"r²SCAN+rVV10": -0.3, "HSE06-D3(BJ)": -0.4, "rev-vdW-DF2": -0.21, "RPBE": 0.86, "ωB97M-V": -0.37}, "agreement": "The slab's 4 methods with dispersion agree on the sign, and span 0.19 eV, or 63% of r²SCAN+rVV10's value. RPBE, without dispersion, has the opposite sign to r²SCAN+rVV10."}, {"quantity": "desorption energy of what leaves", "definition": "The energy of the products apart less that of the path's end. It includes the surface's relaxation afterwards, and no barrier to it was searched for.", "eV": {"r²SCAN+rVV10": 0.69, "HSE06-D3(BJ)": 0.7, "rev-vdW-DF2": 0.51, "RPBE": -0.41, "ωB97M-V": 0.72}, "agreement": "The slab's 4 methods with dispersion agree on the sign, and span 0.21 eV, or 30% of r²SCAN+rVV10's value. RPBE, without dispersion, has the opposite sign to r²SCAN+rVV10."}], "notes": ["No rate is given, since the barrier or the vibrations that were calculated don't support one."], "states": {"about": "All of these are r²SCAN+rVV10's, unless a key names another method. An atom's number is its place in the cell, and a bonded neighbour is any atom within about 1.3 times the sum of the covalent radii, which at a saddle can be a mere contact. Energies count from the surface before the step, with any arriving gas far away. An imaginary wavenumber is from DFT's curvature along a direction that the optimiser's model gave, so its size is a lower limit. Stiff vibrations are the harmonic ones above 1300 cm⁻¹, of the atoms around the reacting bonds alone. A slab's gap and edges are those of the whole thin slab at its k-points, surface states and underside included, so they aren't the material's own. Those points omit Γ, so they can overstate even the slab's gap, and serve only to compare states. Where a molecule has no bound empty level, its LUMO is a state of its box. The dipole is the whole cell's, and is positive where its positive end is on top.", "in_order": [{"state": "the surface before the step", "is": "a minimum", "lengths_Å": {"F122–In101": 2.45, "F122–In102": 2.22, "F122–In111": 2.29}, "bonded_neighbours_Å": {"In101": "O120 2.11, O113 2.12, O76 2.21, O92 2.22, O85 2.25, F122 2.45", "In102": "O85 2.11, O86 2.11, O84 2.11, F122 2.22, F123 2.22, F121 2.22", "In111": "O89 2.08, O92 2.14, O118 2.15, O86 2.28, F126 2.20, F122 2.29", "F122": "In102 2.22, In111 2.29, In101 2.45"}, "bader_charges_e": {"In101": 1.95, "In102": 2.03, "In111": 2.01, "F122": -0.78}, "gap_eV": {"r²SCAN+rVV10": 1.99, "HSE06-D3(BJ)": 2.96}, "band_edges_from_the_vacuum_eV": {"r²SCAN+rVV10": {"highest_filled": -7.25, "lowest_empty": -5.26}, "HSE06-D3(BJ)": {"highest_filled": -7.94, "lowest_empty": -4.98}}, "dipole_e_Å": 0.04}, {"state": "the arriving gas", "is": "a molecule of SiC₄H₁₂", "lengths_Å": {"Si127–C128": 1.87}, "stiff_vibrations_per_cm": [1454, 1456, 3019, 3096, 3097], "bonded_neighbours_Å": {"Si127": "C136 1.87, C140 1.87, C128 1.87, C132 1.87", "C128": "H129 1.09, H131 1.09, H130 1.09, Si127 1.87"}, "bader_charges_e": {"Si127": 2.94, "C128": -0.72}, "homo_lumo_gap_eV": {"r²SCAN+rVV10": 7.08, "HSE06-D3(BJ)": 7.36}}, {"state": "the adsorbed complex", "is": "a minimum off the path, the lowest that was found with the gas whole, which may lie at another site", "energy_eV": -0.7, "lengths_Å": {"Si127–C128": 1.87, "C136–In98": 2.92, "H139–In98": 2.51}, "stiff_vibrations_per_cm": [1449, 1454, 3018, 3092, 3104], "bonded_neighbours_Å": {"In98": "O93 2.09, O114 2.09, O94 2.22, O74 2.22, O91 2.24", "Si127": "C140 1.86, C128 1.87, C132 1.88, C136 1.88", "C128": "H130 1.09, H129 1.09, H131 1.09, Si127 1.87", "C136": "H137 1.09, H139 1.10, H138 1.10, Si127 1.88", "H139": "C136 1.10"}, "bader_charges_e": {"In98": 1.91, "Si127": 2.94, "C128": -0.74, "C136": -0.74, "H139": -0.03, "sum over the atoms from the gas": 0.07}, "gap_eV": {"r²SCAN+rVV10": 2.02, "HSE06-D3(BJ)": 2.98}, "dipole_e_Å": 0.44}, {"state": "the path's start", "is": "a minimum", "energy_eV": -0.34, "lengths_Å": {"C128–In102": 4.13, "Si127–F122": 3.6, "Si127–C128": 1.88, "F122–In101": 2.4, "F122–In102": 2.2, "F122–In111": 2.3}}, {"state": "the saddle", "is": "a saddle", "energy_eV": 1.25, "lengths_Å": {"C128–In102": 2.19, "Si127–F122": 2.1, "Si127–C128": 2.39, "F122–In101": 2.59, "F122–In102": 3.18, "F122–In111": 2.22}, "angles_deg": {"Si127–C128–In102": 135, "F122–In102–C128": 52, "C128–Si127–F122": 68, "In101–F122–Si127": 128, "In102–F122–Si127": 105, "In111–F122–Si127": 133}, "imaginary_wavenumber_per_cm": 158, "stiff_vibrations_per_cm": [1416, 1452, 2992, 3128, 3184], "bonded_neighbours_Å": {"In101": "O113 2.11, O120 2.12, O76 2.18, O85 2.24, O92 2.24, F122 2.59", "In102": "O84 2.09, O86 2.14, O85 2.15, C128 2.19, F121 2.49, F123 2.54", "In111": "O89 2.06, O92 2.14, O118 2.16, O86 2.28, F122 2.22, F126 2.25", "F122": "Si127 2.10, In111 2.22, In101 2.59", "Si127": "C140 1.85, C136 1.85, C132 1.88, C128 2.39, F122 2.10", "C128": "H131 1.08, H130 1.09, H129 1.09, In102 2.19, Si127 2.39"}, "bader_charges_e": {"In101": 1.93, "In102": 1.77, "In111": 2.0, "F122": -0.83, "Si127": 2.88, "C128": -0.41}, "gap_eV": {"r²SCAN+rVV10": 2.02, "HSE06-D3(BJ)": 2.99}, "dipole_e_Å": 0.75}, {"state": "the path's end", "is": "a minimum", "energy_eV": -0.3, "lengths_Å": {"C128–In102": 2.16, "Si127–F122": 1.65, "Si127–C128": 3.95, "F122–In101": 2.72, "F122–In102": 4.05, "F122–In111": 2.93}, "stiff_vibrations_per_cm": [1433, 1448, 3031, 3123, 3146], "bonded_neighbours_Å": {"In101": "O113 2.10, O120 2.10, O76 2.17, O85 2.22, O92 2.24", "In102": "O84 2.11, O86 2.17, O85 2.18, C128 2.16, F123 2.49, F121 2.49", "In111": "O89 2.05, O92 2.12, O118 2.13, O86 2.24, F126 2.23", "F122": "Si127 1.65", "Si127": "F122 1.65, C132 1.85, C140 1.85, C136 1.86", "C128": "H129 1.09, H131 1.09, H130 1.09, In102 2.16"}, "bader_charges_e": {"In101": 1.92, "In102": 1.72, "In111": 1.95, "F122": -0.9, "Si127": 3.05, "C128": -0.35}, "gap_eV": {"r²SCAN+rVV10": 2.03, "HSE06-D3(BJ)": 2.93}, "dipole_e_Å": 0.63}, {"state": "the surface after the step", "is": "a minimum", "lengths_Å": {"C128–In102": 2.2}, "stiff_vibrations_per_cm": [1398, 1463, 2976, 3049, 3088], "bonded_neighbours_Å": {"In101": "O120 2.09, O113 2.11, O76 2.15, O92 2.22, O85 2.22", "In102": "O84 2.12, O86 2.17, O85 2.18, C128 2.20, F123 2.40, F121 2.40", "In111": "O89 2.05, O92 2.12, O118 2.13, O86 2.23, F126 2.20", "C128": "H131 1.09, H129 1.09, H130 1.10, In102 2.20"}, "bader_charges_e": {"In101": 1.9, "In102": 1.79, "In111": 1.95, "C128": -0.41}, "gap_eV": {"r²SCAN+rVV10": 2.02, "HSE06-D3(BJ)": 2.99}, "band_edges_from_the_vacuum_eV": {"r²SCAN+rVV10": {"highest_filled": -7.13, "lowest_empty": -5.1}, "HSE06-D3(BJ)": {"highest_filled": -7.82, "lowest_empty": -4.83}}, "dipole_e_Å": 0.17}, {"state": "the leaving gas", "is": "a molecule of SiC₃H₉F", "lengths_Å": {"Si127–F122": 1.61}, "bonded_neighbours_Å": {"F122": "Si127 1.61", "Si127": "F122 1.61, C136 1.86, C132 1.86, C140 1.86"}, "bader_charges_e": {"F122": -0.88, "Si127": 3.06}, "homo_lumo_gap_eV": {"r²SCAN+rVV10": 7.3, "HSE06-D3(BJ)": 7.62}}]}, "structures": {"about": "Positions in Å of the reacting groups and the atoms that hold them, with the vacuum along +z. The minima and saddles are r²SCAN+rVV10's. The slab is periodic in its plane, so two bonded atoms may be printed a cell apart.", "the path's start": "O76 5.18 9.04 10.93; O84 8.83 13.37 12.30; O85 7.17 10.47 12.29; O86 5.49 13.36 12.29; O89 1.96 13.25 12.46; O92 3.62 10.66 12.52; In101 5.36 9.40 13.11; In102 7.17 12.40 13.15; In111 3.68 12.59 13.43; O113 3.80 8.12 13.73; O118 3.73 14.66 14.01; O120 6.92 8.31 14.01; F121 7.21 14.29 14.32; F122 5.51 11.49 14.28; F123 8.77 11.41 14.33; F126 1.95 11.93 14.64; Si127 4.62 11.55 17.77; C128 6.22 12.33 17.17; H129 6.97 11.58 16.90; H130 6.06 12.97 16.30; H131 6.64 12.95 17.96; C132 4.89 10.89 19.50; H133 5.66 10.12 19.51; H134 5.20 11.69 20.18; H135 3.98 10.44 19.90; C136 4.07 10.12 16.67; H137 4.90 9.46 16.39; H138 3.33 9.52 17.18; H139 3.60 10.49 15.75; C140 3.28 12.85 17.77; H141 2.32 12.46 18.12; H142 3.55 13.70 18.41; H143 3.11 13.24 16.76", "the saddle": "O76 5.20 9.04 10.94; O84 8.80 13.37 12.37; O85 7.13 10.52 12.40; O86 5.50 13.31 12.41; O89 1.93 13.26 12.46; O92 3.62 10.67 12.47; In101 5.35 9.37 13.09; In102 7.21 12.44 13.35; In111 3.61 12.58 13.45; O113 3.77 8.14 13.76; O118 3.71 14.65 14.04; O120 6.93 8.32 14.04; F121 7.19 14.71 14.39; F122 4.67 11.18 14.81; F123 9.20 11.23 14.38; F126 1.81 11.90 14.62; Si127 5.14 11.25 16.86; C128 6.89 12.15 15.51; H129 6.80 11.06 15.54; H130 6.01 12.78 15.67; H131 7.72 12.49 16.11; C132 6.29 11.57 18.31; H133 7.21 11.00 18.26; H134 6.54 12.63 18.42; H135 5.75 11.26 19.22; C136 4.91 9.41 16.79; H137 5.75 8.92 16.30; H138 4.85 9.02 17.81; H139 4.01 9.12 16.24; C140 3.70 12.39 17.05; H141 3.52 12.56 18.12; H142 3.90 13.38 16.61; H143 2.80 12.00 16.58", "the path's end": "O76 5.18 9.03 10.92; O84 8.75 13.33 12.38; O85 7.15 10.47 12.36; O86 5.48 13.33 12.36; O89 1.92 13.26 12.43; O92 3.71 10.69 12.56; In101 5.39 9.30 13.07; In102 7.15 12.39 13.38; In111 3.62 12.63 13.39; O113 3.81 8.07 13.71; O118 3.70 14.67 14.01; O120 6.94 8.28 14.05; F121 7.18 14.68 14.38; F122 4.14 10.40 15.21; F123 9.12 11.25 14.39; F126 1.89 12.03 14.66; Si127 3.47 9.76 16.57; C128 6.47 12.03 15.41; H129 6.46 10.98 15.66; H130 5.51 12.48 15.65; H131 7.24 12.54 16.00; C132 4.66 8.47 17.15; H133 4.86 7.76 16.34; H134 5.61 8.91 17.45; H135 4.27 7.91 18.00; C136 1.81 9.04 16.10; H137 1.90 8.08 15.59; H138 1.21 8.87 17.00; H139 1.24 9.77 15.50; C140 3.27 11.19 17.72; H141 2.83 10.88 18.67; H142 4.23 11.67 17.93; H143 2.60 11.93 17.27"}, "notes_on_the_results": {"doubts": ["In the adsorbed complex, from which the barrier counts, the gas lies 7 Å from the reacting atom. In r²SCAN+rVV10 0.36 eV of that value is its move from there to the path's start."]}, "run_times": ["search for a molecule's low forms with the learned potential OrbMol-v2, 2 runs (14 to 17 atoms): 22 to 34 s each on 8 vCPUs (AMD EPYC).", "search for the step's paths with the learned potential PET-MAD and D3(BJ) (143 atoms): 5,233 s on 16 vCPUs (AMD EPYC).", "r²SCAN+rVV10 relaxation, with the learned potential PET-MAD choosing the steps, 10 runs (126 to 143 atoms): 103 to 589 s each on 16 vCPUs (AMD EPYC, AMD EPYC 9755).", "r²SCAN+rVV10 single point, with a search for lower electronic states, 13 runs (126 to 143 atoms): 194 to 460 s each on 16 vCPUs (AMD EPYC, AMD EPYC 9755, Intel Xeon 6975P-C).", "r²SCAN+rVV10 relaxation of a molecule in the DFT code, with the learned potential PET-MAD choosing the steps, 3 runs (14 to 17 atoms): 24 to 55 s each on 8 vCPUs (AMD EPYC).", "r²SCAN+rVV10 single point of a molecule in the DFT code, with a search for lower electronic states, 5 runs (14 to 17 atoms): 28 to 65 s each on 8 vCPUs (AMD EPYC).", "r²SCAN+rVV10 search for saddles and their ends in the DFT code, with the learned potential PET-MAD choosing the steps (143 atoms): 3,868 s on 16 vCPUs (AMD EPYC).", "rev-vdW-DF2 single point of a molecule in the DFT code, with a search for lower electronic states, 4 runs (14 to 17 atoms): 20 to 41 s each on 8 vCPUs (AMD EPYC).", "RPBE single point of a molecule in the DFT code, with a search for lower electronic states, 4 runs (14 to 17 atoms): 11 to 24 s each on 8 vCPUs (AMD EPYC).", "HSE06-D3(BJ) single point of a molecule in the DFT code, with a search for lower electronic states, 3 runs (14 to 17 atoms): 30 to 46 s each on 8 vCPUs (AMD EPYC).", "ωB97M-V single point of a molecule in the DFT code, with a search for lower electronic states, 2 runs (14 to 17 atoms): 81 to 82 s each on 8 vCPUs (AMD EPYC).", "rev-vdW-DF2 single point, with a search for lower electronic states, 3 runs (126 to 143 atoms): 167 to 501 s each on 16 vCPUs (AMD EPYC, AMD EPYC 9755).", "RPBE single point, with a search for lower electronic states, 3 runs (126 to 143 atoms): 143 to 352 s each on 16 vCPUs (AMD EPYC, AMD EPYC 9755).", "HSE06-D3(BJ) single point, with a search for lower electronic states, 2 runs (126 to 129 atoms): 31 to 39 s each on one H200.", "ωB97M-V single point, with a search for lower electronic states, 2 runs (126 to 129 atoms): 99 to 111 s each on one H200.", "rev-vdW-DF2 single points on 4 structures in the DFT code, with a search for lower electronic states (143 atoms): 957 s on 16 vCPUs (AMD EPYC).", "RPBE single points on 4 structures in the DFT code, with a search for lower electronic states (143 atoms): 950 s on 16 vCPUs (AMD EPYC).", "HSE06-D3(BJ) single points on 4 structures in the DFT code, with a search for lower electronic states (143 atoms): 156 s on one H200.", "ωB97M-V single points on 4 structures in the DFT code, with a search for lower electronic states (143 atoms): 462 s on one H200.", "r²SCAN+rVV10 force constants by finite differences in the DFT code, 6 runs (126 to 143 atoms): 923 to 3,336 s each on 16 vCPUs (AMD EPYC, AMD EPYC 9755).", "r²SCAN+rVV10 force constants by finite differences in the DFT code, 2 runs (14 to 17 atoms): 65 to 143 s each on 8 vCPUs (AMD EPYC).", "search for bound states with the learned potential PET-MAD and D3(BJ), 2 runs (143 atoms): 237 to 411 s each on 16 vCPUs (AMD EPYC, Intel Xeon).", "HSE06-D3(BJ) single point, with a search for lower electronic states (143 atoms): 43 s on one H100.", "ωB97M-V single point, with a search for lower electronic states (143 atoms): 128 s on one H100.", "search for low forms with the learned potential PET-MAD and D3(BJ) (129 atoms): 1,470 s on 16 vCPUs (AMD EPYC).", "r²SCAN+rVV10 relaxation of a molecule in the DFT code, with the learned potential OrbMol-v2 choosing the steps, 2 runs (14 to 17 atoms): 19 to 21 s each on 16 vCPUs (AMD EPYC).", "HSE06-D3(BJ) single point of a molecule in the DFT code, with a search for lower electronic states (17 atoms): 10 s on one H200.", "ωB97M-V single point of a molecule in the DFT code, with a search for lower electronic states, 2 runs (14 to 17 atoms): 18 s each on one H200.", "a run of the DFT code that needed more memory (14 atoms): 55 s on 8 vCPUs (AMD EPYC)."]}